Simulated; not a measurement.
{"formula": "CdSiAsP", "space_group": "Cc", "property": "Seebeck coefficient against doping and temperature", "of": {"carriers": "electrons"}, "method": {"name": "Boltzmann equation at a constant relaxation time, on r²SCAN's bands with spin–orbit coupling", "program": "The DFT code and BoltzTraP2 26.3.1", "known_error": "In our only tests with gaps over 1 eV in r²SCAN, on three oxides and TiCoSb, whose gaps reach 2.2 eV, it fell short of all 14 measured coefficients, typically by a third."}, "notes": ["BoltzTraP2 interpolated the bands from 538 k-points that symmetry leaves distinct, and misses further points near the edges by about 1 meV.", "Each mass is that of one parabolic band with as many electrons and the same conductivity or Seebeck coefficient.", "The values without an axis are for grains of all orientations side by side. In so low a symmetry the axes are the conductivity's principal ones, which are found anew at each doping and temperature.", "While one sign of carrier conducts, the coefficient depends on how the relaxation time changes with energy, and not on its length. The second set of values has scattering in proportion to the density of states, which in doped crystals missed measurements by more, nearly always falling short, and sometimes had the wrong sign.", "Doping only moves the Fermi level in the static crystal's bands, which is crude at 10²¹ per cm³. Phonon drag and polarons are left out, and whether the crystal can be so doped or so heated isn't calculated.", "The remaining notes are on the crystal's structure and ground state.", "The gap in r²SCAN is typically 20 to 30% too narrow, by our tests."], "values": {"net_doping_per_cm3": [1e+18, 1e+19, 1e+20, 1e+21], "seebeck_coefficient_microvolt_per_K": {"300 K": [-371, -184, -67, -46], "600 K": [-482, -291, -153, -86], "900 K": [-584, -390, -229, -118]}, "seebeck_coefficient_with_scattering_by_density_of_states_microvolt_per_K": {"300 K": [-319, -139, -20, -15], "600 K": [-407, -214, -53, -19], "900 K": [-466, -270, -96, -23]}, "seebeck_coefficient_by_axis_microvolt_per_K": {"best conducting": {"300 K": [-370, -183, -63, -50], "600 K": [-476, -284, -143, -88], "900 K": [-572, -378, -216, -118]}, "second": {"300 K": [-370, -183, -64, -46], "600 K": [-477, -285, -144, -88], "900 K": [-572, -378, -217, -115]}, "third": {"300 K": [-376, -190, -78, -41], "600 K": [-504, -314, -184, -81], "900 K": [-622, -428, -262, -122]}}, "conductivity_over_relaxation_time_1e18_per_ohm_m_s": {"300 K": [0.075, 0.74, 6.7, 63], "600 K": [0.071, 0.71, 6.7, 61], "900 K": [0.067, 0.67, 6.5, 57]}, "conductivity_over_relaxation_time_by_axis_1e18_per_ohm_m_s": {"best conducting": {"300 K": [0.093, 0.92, 8.0, 66], "600 K": [0.086, 0.85, 7.8, 64], "900 K": [0.079, 0.78, 7.3, 59]}, "second": {"300 K": [0.09, 0.88, 7.8, 62], "600 K": [0.083, 0.82, 7.6, 60], "900 K": [0.076, 0.75, 7.1, 57]}, "third": {"300 K": [0.042, 0.42, 4.3, 62], "600 K": [0.044, 0.44, 4.7, 60], "900 K": [0.048, 0.48, 5.1, 56]}}, "undoped_seebeck_coefficient_microvolt_per_K": {"900 K": -221}, "undoped_seebeck_coefficient_with_scattering_by_density_of_states_microvolt_per_K": {"900 K": -479}, "undoped_seebeck_coefficient_by_axis_microvolt_per_K": {"best conducting": {"900 K": -180}, "second": {"900 K": -322}, "third": {"900 K": -151}}, "undoped_conductivity_over_relaxation_time_1e18_per_ohm_m_s": {"900 K": 0.00063}, "undoped_conductivity_over_relaxation_time_by_axis_1e18_per_ohm_m_s": {"best conducting": {"900 K": 0.00072}, "second": {"900 K": 0.00066}, "third": {"900 K": 0.00052}}, "undoped_carriers_of_each_sign_per_cm3": {"900 K": 5900000000000000.0}, "fermi_level_above_the_conduction_band_bottom_eV": {"300 K": [-0.05, 0.03, 0.18, 0.45], "600 K": [-0.15, -0.02, 0.16, 0.43], "900 K": [-0.29, -0.1, 0.11, 0.41]}, "conductivity_mass_in_electron_masses": {"300 K": [0.38, 0.38, 0.42, 0.44], "600 K": [0.4, 0.4, 0.42, 0.46], "900 K": [0.42, 0.42, 0.43, 0.49]}, "seebeck_mass_in_electron_masses": {"300 K": [0.38, 0.39, 0.49, 1.5], "600 K": [0.46, 0.47, 0.68, 1.5], "900 K": [0.67, 0.69, 0.88, 1.5]}, "highest_power_factor_over_relaxation_time_1e10_W_per_m_K2_s": {"300 K": 13, "600 K": 45, "900 K": 81}, "doping_at_that_power_factor_per_cm3": {"300 K": 1e+21, "600 K": 1e+21, "900 K": 1e+21}, "seebeck_coefficient_at_that_power_factor_microvolt_per_K": {"300 K": -46, "600 K": -86, "900 K": -118}, "with_a_coefficient_of_at_least_100_microvolt_per_K": {"highest_power_factor_over_relaxation_time_1e10_W_per_m_K2_s": {"300 K": 2.7, "600 K": 43}, "doping_at_that_power_factor_per_cm3": {"300 K": 2e+19, "600 K": 7e+20}, "seebeck_coefficient_at_that_power_factor_microvolt_per_K": {"300 K": -131, "600 K": -100}}, "gap_of_these_bands_eV": 1.45}, "structure": {"cell": {"a": 8.217, "b": 8.213, "c": 6.694, "beta": 127.05}, "sites": [["Cd", "4a", 0, 0.1332, 0], ["Si", "4a", 0.0128, 0.38, 0.5], ["As", "4a", 0.1545, 0.1443, 0.7493], ["P", "4a", 0.1121, 0.3991, 0.251]], "relaxed_in": "r²SCAN", "starting_structure": "a calculated one from the Open Quantum Materials Database"}, "ground_state": {"method": "r²SCAN", "program": "dft", "energy_above_hull_meV_per_atom": 3, "magnetic_order": "none"}, "notes_on_the_results": {"notes": ["The bands have a gap of 1.45 eV, against a gap of 1.46 eV without spin–orbit coupling.", "Within 0.3 eV of their bottom, the conduction bands have minima at Γ (one valley), at a point near k = (0.19, 0.19, 0.4) (4 valleys, 0.24 eV higher), at Γ (one valley, 0.27 eV higher) and at the zone-boundary point k = (0, 1, 0) (one valley, in one spin–orbit branch, 0.30 eV higher). Here k is in the reciprocal axes of the conventional cell. Valleys with a barrier of under 15 meV between them count as one. Where the coupling parts the spins, a valley that is named for a point may lie beside it.", "The undoped values hang on the gap, and the coefficient above all on the assumption that electrons and holes have the same relaxation time. At 900 K they hold only for a perfect crystal, since a real one's defects can outnumber so few carriers. At 300 and 600 K the gap is too wide for the sums to give them.", "The highest power factor is sought among the dopings of 10¹⁷ to 10²¹ per cm³ that give the coefficient the carriers' own sign, and leave the Fermi level within 0.5 eV of the gap. At 600 and 900 K it is still rising at one of those limits. At 300 and 600 K its coefficient is under 100 μV/K in size, so the carriers' own conduction of heat would leave a poor thermoelectric."]}, "run_times": {"this_property": ["r²SCAN+SOC single point with band energies, 4 runs (8 atoms, 60 k-points): from 13 s (bands at 31 k-points) to 44 s (bands at 231 k-points) on 16 vCPUs (AMD EPYC), summing to 2.0 min.", "BoltzTraP2, band interpolation and Boltzmann transport (8 atoms, 16 bands, 538 irreducible k-points): 39 s on 4 vCPUs (AMD EPYC).", "BoltzTraP2, band interpolation and search for valleys (8 atoms, 16 bands, 538 irreducible k-points): 30 s on 4 vCPUs (AMD EPYC).", "Together these used 36 vCPU-minutes."]}}